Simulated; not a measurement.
{"case": "P in place of Ge or Si at the interface of PtSi(110) on Si₀.₅Ge₀.₅(111)", "method": "The results below are calculated by density functional theory, and not measured. Each follows the name of its functional. The learned potential PET-MAD relaxed 375 starting structures. From its lowest and displacements of the best, r²SCAN in our DFT code (PAW, 500 eV, Gaussian smearing of 0.1 eV) relaxed 32 to 0.02 eV/Å on a shifted 3×2 k-mesh, and gave the listed sites' values on 6×4. The slab has a dipole correction. Its two ends are held, at the distance that PET-MAD's relaxation or else the clean cell gave, unless r²SCAN's stress across it was over 0.3 GPa and so reset that. HSE06, also in our DFT code, ran on the whole cell at r²SCAN's structures. Its value is its difference from r²SCAN on 3×2, added to r²SCAN's. Taking that on 2×1 instead moves the energies and shifts that are given by up to 0.08 eV. For 4 of HSE06's sites our DFT code warned that a state with a gap or unpaired electrons might lie lower, which wasn't pursued. Band edges are the bulk crystal's in the same functional, placed in the cell by the potential at its atoms. For the lower density, only each region's lowest site, and any undistorted rival of a distorted one, were relaxed again by r²SCAN in a wider cell, with spin where they had it and values on 3×3. The meshes leave a change of under about 0.03 eV between the densities unresolved. A site has spin only where a moment is given. Nothing has spin–orbit coupling.", "check_against_measurements": "This method failed its check against measurements: r²SCAN missed 14 segregation and partition energies at silicides and germanides by 0.46 eV (root mean square), against 0.28 eV for guessing zero, though nearly all of those rest on one study each and about half weren't at equilibrium. Its shifts at the lowest site missed 22 measured changes in the effective barrier, mostly at unknown densities of dopant, by 0.26 eV, against 0.29 eV for guessing no change, and had the right sign for only 11 of the 15 that were 0.1 eV or more. No measurement tested the segregation energy from the semiconductor's interior, which site is lowest, the barriers themselves, or any value in HSE06 or at the lower density.", "numerical_checks": "In 24 cases at contacts, r²SCAN single points in VASP came within 0.08 eV of our DFT code's for one segregation energy each and any shift, and a finer k-mesh moved those by up to 0.04 eV. A longer search found no lower site for that energy but for a form of Se in Si that only a dense sheet can take. A slab thinner by a fifth moved four dopants' energies at one contact by up to 0.07 eV from the semiconductor's interior and 0.13 eV from the metal's.", "limits": "This is one ordered interface at 0 K, with one dopant atom in each cell. It has no steps, dislocations, vacancies, clusters or second phases, which can dominate a real sample, and nothing tests whether so much of the dopant would dissolve.", "interface": "Calculated figures here are r²SCAN's, unless another method is named. PtSi (MnP type, space group Pnma, with a = 5.61, b = 3.61 and c = 5.95 Å before straining) is laid with its (110) face on Si₀.₅Ge₀.₅(111), and its [0 0 1] direction along the semiconductor's [0 1 −1]. The semiconductor has r²SCAN's own lattice, and the contact is strained to fit it, by −1.0% along that direction and +1.8% across it. This orientation was picked because it fits a small cell, and needn't be the one in which a real film grows. The SiGe is an ordered stand-in for the random alloy, in which every atom has two Si and two Ge neighbours. The Si₀.₅Ge₀.₅ ends in a plane of 3 Ge and 3 Si. The next plane has 3 Si, and the one over it 2 Pt and 1 Si. At the interface, 3 Si lie off the contact's own sites, and are counted with it. The bonds from the semiconductor to the contact, up to 1.2 times the sum of the covalent radii, are 2 Ge–Si of 2.42 to 2.43 Å, 2 Si–Si of 2.32 to 2.33 Å, 1 Si–Pt of 2.40 Å and 1 Ge–Pt of 2.54 Å. The slab has 30 Å of the semiconductor under 16 Å of the contact. The contact's far face is held on the strained crystal's sites, and is bare. Hydrogen closes every bond of the semiconductor's far face. In r²SCAN the Fermi level lies in or close to the valence band, so carriers bend the bands, by 0.10 eV between a depth of 8 Å and where the barrier is read. The learned potential PET-MAD searched over where each crystal ends and how the two lie, with single atoms of Pt and Si added or removed, and r²SCAN relaxed 10 of its lowest structures. The lowest of those was taken. Short anneals with that potential then found no lower arrangement of the same atoms. The search may have missed a lower structure, and kept only abrupt ones, so any mixing or further reaction of the two crystals is left out. The structure wasn't compared with a measured one.", "definitions": "The segregation energy is that of the cell with P on the lowest site found at the interface, less that with it on the lowest found in one side's interior, both in place of Ge or Si. It is negative where the dopant prefers the interface, which reaches from about 4.7 Å under the boundary to 3.7 Å over it. The boundary is the height at which Si₀.₅Ge₀.₅, below, meets PtSi. The energies in sites count from that lowest site at the interface. Every cell is neutral and has one dopant, so in an interior too the dopants form a sheet. Its carriers can pass to the other side, 1 to 2 nm away, so that reference isn't a bulk crystal's at a set Fermi level. The shift is the doped cell's barrier for electrons less the clean cell's, from the electrostatic potential at the deep atoms of each side, so that it includes any band bending in the first 1 to 2 nm. The barrier for holes changes by as much the other way. A barrier lies between the Fermi level and a band edge of bulk Si₀.₅Ge₀.₅, and is negative where the Fermi level is in that band. P was also tried in place of Pt or as an interstitial, with DFT only where the potential put that near the lowest. Sites that replace different atoms are compared at the chemical potentials that the crystals Si, Ge and PtSi set.", "warnings": ["Some of these results are doubtful; see the notes after them."], "dopant_density_in_1e14_per_cm2": 1.25, "segregation_energy_eV": {"from the interior of Si₀.₅Ge₀.₅": {"r2SCAN": -1.18, "HSE06": -1.24}, "from the interior of PtSi": {"r2SCAN": -1.86, "HSE06": -1.99}}, "electron_barrier_shift_eV": {"r2SCAN": -0.01, "HSE06": -0.07}, "lowest_site_at_the_interface": {"relaxed_in": "r2SCAN", "place": "the first atomic layer of PtSi", "sort": "in place of Si", "height_over_the_boundary_A": 0.9, "neighbours": "4 Si at 2.28 to 2.34 Å", "replaces_atom": 143}, "partition_energy_eV": {"inside PtSi less inside Si₀.₅Ge₀.₅": {"r2SCAN": 0.67, "HSE06": 0.75}}, "barriers_eV": {"r2SCAN": {"clean": {"for electrons": 0.67, "for holes": -0.08}, "doped": {"for electrons": 0.66, "for holes": -0.07}}, "HSE06": {"clean": {"for electrons": 0.99, "for holes": -0.07}, "doped": {"for electrons": 0.92, "for holes": 0.0}}}, "at_a_lower_density_in_r2SCAN": {"dopant_density_in_1e14_per_cm2": 0.63, "segregation_energy_eV": {"from the interior of Si₀.₅Ge₀.₅": -0.97, "from the interior of PtSi": -1.9}, "electron_barrier_shift_eV": 0.0, "neighbours_at_the_interface": "4 Si at 2.27 to 2.34 Å"}, "sites": [{"relaxed_in": "r2SCAN", "place": "the interior of Si₀.₅Ge₀.₅", "sort": "in place of Ge", "height_over_the_boundary_A": -14.7, "neighbours": "2 Si at 2.35 Å and 2 Ge at 2.41 to 2.43 Å", "replaces_atom": 53, "counts_as_the_interface": false, "energy_eV": {"r2SCAN": 1.18, "HSE06": 1.24}, "raises_the_upper_ends_levels_against_the_lowers_by_eV": {"r2SCAN": 0.76}}, {"relaxed_in": "r2SCAN", "place": "the interior of Si₀.₅Ge₀.₅", "sort": "in place of Si", "height_over_the_boundary_A": -13.9, "neighbours": "2 Si at 2.34 to 2.35 Å and 2 Ge at 2.42 Å", "replaces_atom": 74, "counts_as_the_interface": false, "energy_eV": {"r2SCAN": 1.21}, "raises_the_upper_ends_levels_against_the_lowers_by_eV": {"r2SCAN": 0.76}}, {"relaxed_in": "r2SCAN", "place": "the sixth atomic layer of Si₀.₅Ge₀.₅", "sort": "in place of Ge", "height_over_the_boundary_A": -8.3, "neighbours": "2 Si at 2.34 to 2.35 Å and 2 Ge at 2.40 to 2.42 Å", "replaces_atom": 61, "counts_as_the_interface": false, "energy_eV": {"r2SCAN": 0.92}, "raises_the_upper_ends_levels_against_the_lowers_by_eV": {"r2SCAN": 0.7}}, {"relaxed_in": "r2SCAN", "place": "the third atomic layer of Si₀.₅Ge₀.₅", "sort": "in place of Ge", "height_over_the_boundary_A": -4.5, "neighbours": "2 Si at 2.32 to 2.34 Å and 2 Ge at 2.35 to 2.41 Å", "replaces_atom": 112, "counts_as_the_interface": true, "energy_eV": {"r2SCAN": 0.51, "HSE06": 0.47}, "electron_barrier_shift_eV": {"r2SCAN": -0.52, "HSE06": -0.7}}, {"relaxed_in": "r2SCAN", "place": "the first atomic layer of Si₀.₅Ge₀.₅", "sort": "in place of Si", "height_over_the_boundary_A": -1.3, "neighbours": "2 Si at 2.30 to 2.34 Å and 2 Ge at 2.39 to 2.43 Å", "replaces_atom": 126, "counts_as_the_interface": true, "energy_eV": {"r2SCAN": 0.23}, "electron_barrier_shift_eV": {"r2SCAN": -0.13}}, {"relaxed_in": "r2SCAN", "place": "the first atomic layer of Si₀.₅Ge₀.₅", "sort": "in place of Ge", "height_over_the_boundary_A": -1.0, "neighbours": "2 Si at 2.31 to 2.34 Å, 1 Ge at 2.45 Å and 1 Pt at 2.48 Å", "replaces_atom": 124, "counts_as_the_interface": true, "energy_eV": {"r2SCAN": 0.31}, "electron_barrier_shift_eV": {"r2SCAN": -0.07}}, {"relaxed_in": "r2SCAN", "place": "the first atomic layer of PtSi", "sort": "in place of Si", "height_over_the_boundary_A": 0.8, "neighbours": "3 Si at 2.28 to 2.34 Å and 1 Pt at 2.42 Å", "replaces_atom": 131, "counts_as_the_interface": true, "energy_eV": {"r2SCAN": 0.04, "HSE06": 0.05}, "electron_barrier_shift_eV": {"r2SCAN": -0.01, "HSE06": -0.08}}, {"relaxed_in": "r2SCAN", "place": "the first atomic layer of PtSi", "sort": "in place of Si", "height_over_the_boundary_A": 0.9, "neighbours": "4 Si at 2.28 to 2.34 Å", "replaces_atom": 143, "counts_as_the_interface": true, "energy_eV": {"r2SCAN": 0.0, "HSE06": 0.0}, "electron_barrier_shift_eV": {"r2SCAN": -0.01, "HSE06": -0.07}}, {"relaxed_in": "r2SCAN", "place": "the interior of PtSi", "sort": "in place of Si", "height_over_the_boundary_A": 9.4, "neighbours": "6 Pt at 2.41 to 2.84 Å and 1 Si at 2.83 Å", "replaces_atom": 166, "counts_as_the_interface": false, "energy_eV": {"r2SCAN": 1.92}}, {"relaxed_in": "r2SCAN", "place": "the interior of PtSi", "sort": "in place of Si", "height_over_the_boundary_A": 9.9, "neighbours": "6 Pt at 2.42 to 2.88 Å", "replaces_atom": 194, "counts_as_the_interface": false, "energy_eV": {"r2SCAN": 1.86, "HSE06": 1.99}}], "change_in_an_electrons_potential_energy": {"about": "In r²SCAN, with the dopant on that lowest site: the median over the other atoms in slices of 4 Å, against the deep atoms of Si₀.₅Ge₀.₅.", "height_over_the_boundary_A": [-30, -26, -22, -18, -14, -10, -6, -2, 2, 6, 10, 14, 16], "eV": [0.0, 0.0, 0.0, 0.0, -0.01, -0.02, -0.04, -0.07, -0.01, 0.01, 0.01, 0.01, 0.01]}, "structures": {"about": "Cartesian positions in Å, both relaxed in r²SCAN. The doped one has the lowest site at the interface, and began from PET-MAD's relaxed structure. Atoms count from 1.", "cell": [[0.0, 6.7959, 0.0], [-11.7709, 0.0, 0.0], [0.0, 0.0, 61.7475]], "boundary_z": 38.76, "held_atoms": [1, 2, 3, 4, 13, 14, 15, 16, 25, 26, 27, 28, 37, 38, 39, 40, 41, 42, 176, 177, 178, 179, 180, 181, 182, 206, 207, 208, 209, 210, 211, 212], "clean": ["Si -7.854 4.576 8.062", "Ge -5.893 3.409 8.769", "Ge -5.893 1.084 8.037", "Si -7.854 6.786 8.863", "Si -7.854 0.024 11.219", "Ge -5.892 5.671 11.993", "Ge -5.892 3.356 11.210", "Si -7.854 2.242 12.037", "Si -7.854 2.278 14.404", "Ge -5.892 1.140 15.196", "Ge -5.892 5.618 14.432", "Si -7.854 4.494 15.240", "Si -3.931 4.576 8.062", "Ge -1.969 3.409 8.769", "Ge -1.969 1.083 8.037", "Si -3.931 6.786 8.863", "Si -3.931 0.023 11.219", "Ge -1.969 5.671 11.993", "Ge -1.969 3.355 11.210", "Si -3.930 2.242 12.037", "Si -3.930 2.278 14.404", "Ge -1.968 1.140 15.195", "Ge -1.968 5.618 14.432", "Si -3.930 4.493 15.240", "Si -0.007 4.576 8.062", "Ge -9.816 3.409 8.769", "Ge -9.816 1.084 8.037", "Si -0.007 6.786 8.863", "Si -0.007 0.023 11.219", "Ge -9.816 5.671 11.993", "Ge -9.816 3.356 11.210", "Si -0.007 2.242 12.037", "Si -0.007 2.278 14.404", "Ge -9.816 1.140 15.196", "Ge -9.816 5.619 14.432", "Si -0.007 4.494 15.240", "H -7.854 4.641 6.569", "H -5.893 1.019 6.500", "H -3.931 4.641 6.569", "H -1.969 1.018 6.500", "H -0.007 4.641 6.569", "H -9.816 1.019 6.500", "Si -7.854 4.532 17.609", "Ge -5.892 3.398 18.405", "Ge -5.892 1.085 17.635", "Si -7.854 6.752 18.439", "Si -7.854 -0.005 20.809", "Ge -5.891 5.659 21.606", "Ge -5.892 3.343 20.844", "Si -7.854 2.213 21.645", "Si -7.854 2.254 24.016", "Ge -5.893 1.121 24.814", "Ge -5.891 5.604 24.044", "Si -7.854 4.477 24.842", "Si -7.853 4.523 27.211", "Ge -5.899 3.386 28.009", "Ge -5.894 1.068 27.252", "Si -7.849 6.736 28.068", "Si -7.845 -0.014 30.446", "Ge -5.898 5.631 31.263", "Ge -5.906 3.335 30.444", "Si -7.850 2.208 31.285", "Si -3.930 4.532 17.609", "Ge -1.968 3.398 18.405", "Ge -1.968 1.084 17.634", "Si -3.930 6.751 18.438", "Si -3.929 -0.006 20.808", "Ge -1.968 5.657 21.607", "Ge -1.968 3.342 20.843", "Si -3.930 2.211 21.644", "Si -3.929 2.250 24.014", "Ge -1.968 1.116 24.816", "Ge -1.967 5.600 24.045", "Si -3.930 4.470 24.843", "Si -3.931 4.507 27.212", "Ge -1.967 3.374 28.006", "Ge -1.969 1.056 27.255", "Si -3.938 6.723 28.051", "Si -3.944 6.757 30.421", "Ge -1.980 5.621 31.206", "Ge -1.966 3.311 30.440", "Si -3.949 2.193 31.212", "Si -0.006 4.532 17.608", "Ge -9.816 3.399 18.405", "Ge -9.816 1.085 17.635", "Si -0.007 6.751 18.438", "Si -0.007 -0.006 20.808", "Ge -9.816 5.660 21.607", "Ge -9.816 3.343 20.844", "Si -0.006 2.211 21.646", "Si -0.006 2.249 24.017", "Ge -9.814 1.121 24.821", "Ge -9.816 5.605 24.045", "Si -0.004 4.470 24.844", "Si -0.003 4.507 27.214", "Ge -9.806 3.387 28.016", "Ge -9.813 1.067 27.263", "Si -0.004 6.722 28.055", "Si -0.003 6.757 30.427", "Ge -9.801 5.650 31.246", "Ge -9.798 3.339 30.454", "Si -11.755 2.190 31.221", "Si -7.850 2.257 33.671", "Ge -5.890 1.097 34.445", "Ge -5.905 5.563 33.723", "Si -7.873 4.464 34.576", "Si -7.914 4.539 36.992", "Ge -5.956 3.350 37.745", "Ge -5.921 1.030 36.895", "Si -7.843 6.758 37.891", "Si -3.959 2.225 33.565", "Ge -1.970 1.114 34.252", "Ge -1.990 5.553 33.642", "Si -3.939 4.395 34.492", "Si -3.932 4.398 36.889", "Ge -1.902 3.322 37.628", "Ge -1.961 1.072 36.637", "Si -3.877 6.669 37.469", "Si -11.741 2.234 33.576", "Ge -9.799 1.128 34.488", "Ge -9.799 5.607 33.693", "Si -0.001 4.449 34.399", "Si -0.008 4.486 36.742", "Ge -9.905 3.436 37.810", "Ge -9.781 1.110 36.959", "Si -0.038 6.722 37.483", "Pt -7.755 0.448 40.244", "Pt -10.556 3.574 40.267", "Si -6.250 2.445 39.964", "Si -9.883 1.358 40.743", "Si -0.754 0.326 39.660", "Pt -11.280 6.346 41.619", "Pt -8.204 2.859 41.761", "Pt -7.699 5.222 43.199", "Pt -10.613 1.952 43.205", "Si -7.028 1.000 42.718", "Si -9.966 6.095 43.669", "Si -0.170 3.830 42.171", "Si -9.011 5.330 40.990", "Si -8.962 3.426 44.146", "Si -1.027 2.683 39.804", "Si -4.226 1.508 40.842", "Si -3.055 6.623 39.643", "Pt -5.420 6.186 41.921", "Pt -2.454 2.870 41.784", "Pt -1.792 5.309 43.193", "Pt -4.739 1.972 43.246", "Si -1.153 0.999 42.650", "Si -4.054 6.104 43.799", "Si -5.930 3.814 42.037", "Si -3.398 5.009 41.252", "Si -3.075 3.454 44.205", "Pt -11.274 4.296 44.752", "Pt -8.361 0.800 44.724", "Pt -7.684 3.235 46.229", "Pt -10.638 6.717 46.215", "Si -7.031 5.805 45.659", "Si -9.972 4.111 46.779", "Si -0.159 1.723 45.207", "Pt -11.282 2.304 47.784", "Pt -8.352 5.669 47.686", "Pt -7.688 1.251 49.242", "Pt -10.631 4.773 49.236", "Si -7.029 3.868 48.692", "Si -9.972 2.131 49.801", "Si -0.178 6.551 48.251", "Si -9.008 1.433 47.203", "Pt -11.297 0.341 50.817", "Pt -8.349 3.678 50.706", "Pt -7.732 6.082 52.184", "Pt -10.649 2.753 52.195", "Si -7.046 1.884 51.743", "Si -10.035 0.145 52.968", "Si -0.156 4.613 51.324", "Si -9.042 6.282 50.208", "Pt -11.305 5.133 53.736", "Pt -8.362 1.652 53.694", "Pt -7.699 4.046 55.206", "Pt -10.642 0.730 55.248", "Si -7.050 6.643 54.684", "Si -0.183 2.535 54.258", "Si -9.011 4.249 53.172", "Pt -5.366 4.285 44.810", "Pt -2.452 0.822 44.763", "Pt -1.763 3.233 46.230", "Pt -4.768 6.756 46.216", "Si -1.122 5.810 45.688", "Si -4.068 4.094 46.810", "Si -6.085 1.747 45.236", "Pt -5.401 2.305 47.809", "Pt -2.479 5.678 47.696", "Pt -1.798 1.253 49.238", "Pt -4.749 4.767 49.237", "Si -1.133 3.873 48.690", "Si -4.081 2.125 49.811", "Si -6.065 6.549 48.261", "Si -3.110 1.440 47.202", "Pt -5.411 0.345 50.816", "Pt -2.456 3.672 50.703", "Pt -1.849 6.078 52.180", "Pt -4.766 2.759 52.197", "Si -1.157 1.880 51.747", "Si -4.148 0.144 52.966", "Si -6.045 4.616 51.324", "Si -3.156 6.281 50.203", "Pt -5.419 5.133 53.736", "Pt -2.477 1.652 53.694", "Pt -1.814 4.046 55.206", "Pt -4.756 0.730 55.248", "Si -1.165 6.643 54.684", "Si -6.068 2.535 54.258", "Si -3.125 4.249 53.172"], "doped": ["Si -7.854 4.576 8.084", "Ge -5.893 3.409 8.791", "Ge -5.892 1.084 8.059", "Si -7.854 6.786 8.885", "Si -7.850 0.025 11.241", "Ge -5.887 5.672 12.015", "Ge -5.887 3.357 11.232", "Si -7.849 2.243 12.059", "Si -7.845 2.280 14.426", "Ge -5.882 1.142 15.217", "Ge -5.883 5.621 14.454", "Si -7.844 4.496 15.262", "Si -3.931 4.576 8.084", "Ge -1.969 3.409 8.791", "Ge -1.969 1.083 8.059", "Si -3.931 6.786 8.885", "Si -3.926 0.025 11.241", "Ge -1.964 5.672 12.015", "Ge -1.964 3.357 11.232", "Si -3.925 2.243 12.059", "Si -3.921 2.280 14.426", "Ge -1.959 1.142 15.217", "Ge -1.959 5.620 14.453", "Si -3.920 4.496 15.261", "Si -0.007 4.576 8.084", "Ge -9.816 3.409 8.791", "Ge -9.816 1.084 8.059", "Si -0.007 6.786 8.885", "Si -0.002 0.025 11.241", "Ge -9.811 5.672 12.015", "Ge -9.811 3.357 11.232", "Si -0.001 2.243 12.059", "Si 0.003 2.280 14.425", "Ge -9.806 1.142 15.217", "Ge -9.806 5.621 14.454", "Si 0.003 4.496 15.261", "H -7.854 4.641 6.590", "H -5.893 1.019 6.522", "H -3.931 4.641 6.590", "H -1.969 1.018 6.522", "H -0.007 4.641 6.590", "H -9.816 1.019 6.522", "Si -7.840 4.535 17.630", "Ge -5.878 3.402 18.426", "Ge -5.878 1.087 17.657", "Si -7.839 6.755 18.460", "Si -7.835 -0.001 20.830", "Ge -5.872 5.663 21.626", "Ge -5.873 3.346 20.864", "Si -7.835 2.218 21.666", "Si -7.831 2.259 24.036", "Ge -5.869 1.126 24.832", "Ge -5.867 5.608 24.064", "Si -7.830 4.482 24.863", "Si -7.826 4.528 27.231", "Ge -5.872 3.391 28.027", "Ge -5.866 1.073 27.270", "Si -7.819 6.742 28.086", "Si -7.812 -0.008 30.464", "Ge -5.865 5.637 31.279", "Ge -5.875 3.340 30.462", "Si -7.812 2.211 31.314", "Si -3.916 4.535 17.630", "Ge -1.954 3.401 18.426", "Ge -1.954 1.087 17.655", "Si -3.915 6.755 18.459", "Si -3.911 -0.002 20.829", "Ge -1.948 5.661 21.628", "Ge -1.949 3.345 20.864", "Si -3.910 2.216 21.664", "Si -3.906 2.255 24.034", "Ge -1.945 1.120 24.835", "Ge -1.943 5.603 24.066", "Si -3.906 4.475 24.864", "Si -3.904 4.513 27.233", "Ge -1.939 3.378 28.024", "Ge -1.941 1.060 27.273", "Si -3.909 6.729 28.070", "Si -3.913 6.765 30.440", "Ge -1.948 5.625 31.217", "Ge -1.933 3.314 30.457", "Si -3.918 2.202 31.231", "Si 0.007 4.535 17.629", "Ge -9.801 3.402 18.426", "Ge -9.801 1.088 17.657", "Si 0.008 6.755 18.459", "Si 0.012 -0.002 20.828", "Ge -9.797 5.664 21.627", "Ge -9.797 3.347 20.865", "Si 0.014 2.215 21.666", "Si 0.018 2.253 24.037", "Ge -9.790 1.125 24.840", "Ge -9.792 5.609 24.065", "Si 0.021 4.474 24.865", "Si 0.026 4.511 27.235", "Ge -9.776 3.390 28.038", "Ge -9.784 1.071 27.282", "Si 0.025 6.726 28.073", "Si 0.031 6.761 30.443", "Ge -9.765 5.655 31.261", "Ge -9.762 3.341 30.477", "Si -11.721 2.194 31.237", "Si -7.807 2.258 33.704", "Ge -5.840 1.092 34.477", "Ge -5.871 5.567 33.736", "Si -7.833 4.468 34.601", "Si -7.872 4.540 37.014", "Ge -5.910 3.350 37.770", "Ge -5.865 1.026 36.936", "Si -7.804 6.760 37.912", "Si -3.925 2.236 33.586", "Ge -1.938 1.116 34.251", "Ge -1.952 5.555 33.649", "Si -3.903 4.411 34.510", "Si -3.891 4.395 36.908", "Ge -1.855 3.338 37.618", "Ge -1.904 1.091 36.632", "Si -3.792 6.669 37.494", "Si -11.702 2.236 33.590", "Ge -9.763 1.130 34.508", "Ge -9.756 5.611 33.707", "Si 0.040 4.454 34.402", "Si 0.044 4.488 36.739", "Ge -9.867 3.447 37.839", "Ge -9.736 1.124 36.979", "Si -0.001 6.723 37.472", "Pt -7.740 0.467 40.254", "Pt -10.558 3.583 40.284", "Si -6.176 2.413 39.974", "Si -9.876 1.367 40.758", "Si -0.729 0.357 39.639", "Pt -11.302 6.372 41.584", "Pt -8.250 2.836 41.832", "Pt -7.707 5.255 43.144", "Pt -10.649 1.894 43.298", "Si -7.039 0.978 42.743", "Si -9.976 6.114 43.641", "Si -0.161 3.787 42.201", "Si -9.035 5.354 40.980", "Si -8.979 3.442 44.124", "Si -1.016 2.703 39.794", "Si -4.182 1.412 40.846", "P -2.965 6.613 39.642", "Pt -5.392 6.173 41.920", "Pt -2.464 2.858 41.738", "Pt -1.797 5.318 43.133", "Pt -4.732 1.946 43.263", "Si -1.180 1.001 42.665", "Si -4.043 6.121 43.806", "Si -5.964 3.782 42.017", "Si -3.393 5.038 41.228", "Si -3.081 3.463 44.166", "Pt -11.285 4.336 44.698", "Pt -8.365 0.752 44.775", "Pt -7.690 3.261 46.173", "Pt -10.643 6.679 46.285", "Si -7.033 5.783 45.695", "Si -9.978 4.133 46.748", "Si -0.185 1.694 45.268", "Pt -11.291 2.338 47.737", "Pt -8.354 5.641 47.736", "Pt -7.693 1.287 49.198", "Pt -10.631 4.745 49.281", "Si -7.032 3.856 48.709", "Si -9.981 2.149 49.778", "Si -0.186 6.530 48.293", "Si -9.014 1.454 47.177", "Pt -11.304 0.357 50.785", "Pt -8.346 3.661 50.732", "Pt -7.736 6.090 52.175", "Pt -10.649 2.741 52.206", "Si -7.046 1.872 51.746", "Si -10.042 0.152 52.961", "Si -0.161 4.606 51.344", "Si -9.039 6.302 50.197", "Pt -11.305 5.133 53.736", "Pt -8.362 1.652 53.694", "Pt -7.699 4.046 55.206", "Pt -10.642 0.730 55.248", "Si -7.050 6.643 54.684", "Si -0.183 2.535 54.258", "Si -9.011 4.249 53.172", "Pt -5.373 4.312 44.759", "Pt -2.464 0.810 44.807", "Pt -1.774 3.276 46.192", "Pt -4.770 6.732 46.268", "Si -1.130 5.805 45.703", "Si -4.082 4.123 46.777", "Si -6.087 1.729 45.243", "Pt -5.408 2.338 47.762", "Pt -2.482 5.657 47.734", "Pt -1.805 1.276 49.203", "Pt -4.754 4.749 49.272", "Si -1.135 3.866 48.705", "Si -4.093 2.146 49.789", "Si -6.075 6.538 48.291", "Si -3.122 1.469 47.189", "Pt -5.420 0.363 50.781", "Pt -2.456 3.659 50.723", "Pt -1.853 6.086 52.168", "Pt -4.767 2.748 52.204", "Si -1.157 1.872 51.749", "Si -4.155 0.150 52.958", "Si -6.051 4.612 51.342", "Si -3.158 6.295 50.194", "Pt -5.419 5.133 53.736", "Pt -2.477 1.652 53.694", "Pt -1.814 4.046 55.206", "Pt -4.756 0.730 55.248", "Si -1.165 6.643 54.684", "Si -6.068 2.535 54.258", "Si -3.125 4.249 53.172"]}, "notes_on_the_results": {"warnings": ["In r²SCAN the Fermi level of the clean and doped cells lies at or past a band edge of Si₀.₅Ge₀.₅. Carriers then limit the shift, which depends on the method's gap and the slab's thickness.", "In HSE06 the Fermi level of the clean and doped cells lies at or past a band edge of Si₀.₅Ge₀.₅. Carriers then limit the shift, which depends on the method's gap and the slab's thickness.", "In r²SCAN a site about halfway to the interior of Si₀.₅Ge₀.₅ differs from the like site there by −0.27 eV, so that reference depends on its depth or its neighbours.", "In r²SCAN the segregation energy from Si₀.₅Ge₀.₅ changes by +0.21 eV at the lower density, so the main value isn't a lone dopant's."]}, "run_times": ["r²SCAN relaxation in our DFT code, 33 runs (212 atoms): 423 to 1,053 s each on 16 vCPUs (AMD EPYC).", "search of the dopant's sites with the learned potential PET-MAD (212 atoms): 1,297 s on 16 vCPUs (AMD EPYC).", "r²SCAN single point in our DFT code, 19 runs (2 to 212 atoms): 5 to 702 s each on 16 vCPUs (AMD EPYC).", "r²SCAN single point in our DFT code, 11 runs (212 atoms): 304 to 439 s each on 32 vCPUs (AMD EPYC).", "HSE06 single point in our DFT code, 6 runs (212 atoms): 374 to 753 s each on 60 vCPUs (AMD EPYC, Intel Xeon).", "HSE06 single point in our DFT code, 6 runs (212 atoms): 141 to 223 s each on 32 vCPUs (AMD EPYC).", "HSE06 single point in our DFT code, 2 runs (2 atoms): 6 to 7 s each on 16 vCPUs (AMD EPYC).", "r²SCAN relaxation in our DFT code, 4 runs (424 atoms): 527 to 703 s each on 32 vCPUs (AMD EPYC).", "r²SCAN single point in our DFT code, 4 runs (424 atoms): 284 to 1,088 s each on 60 vCPUs (AMD EPYC, Intel Xeon).", "r²SCAN band edges of a bulk crystal in our DFT code, 2 runs (4 atoms): 8 to 9 s each on 16 vCPUs (AMD EPYC).", "HSE06 band edges of a bulk crystal in our DFT code (4 atoms): 20 s on 16 vCPUs (AMD EPYC)."]}